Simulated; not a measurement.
{"material": "amorphous SiO₂/largely crystalline HfO₂ with an oxide layer of 50% Sn and 50% Zr", "family": "dipole layers between amorphous silica and largely crystalline hafnia", "design": {"dopant": "Zr", "codopant": "Sn", "share": 50}, "added_cations_1e14_per_cm2": {"Sn": 3.63, "Zr": 3.63}, "method": "Learned potentials made this structure. NEP89 quenched the two films, and PET-MAD relaxed them, and then, with every mass set to 25 u, melted the middle of the stack at 5000 K, held it at 3200 K for 4.5 ps, cooled it to 1400 K in 9 ps and then to 100 K, and relaxed it. r²SCAN at 500 eV (PAW, Γ point, dipole correction) then relaxed it for up to 12 steps, towards 0.12 eV/Å. Atoms tagged 0 stayed where the potentials put them, and those tagged 2 moved as one body. The undoped stacks' and crystalline oxides' values were calculated beforehand in the DFT code, with the same PAW files. A threshold shift is the vacuum step of a blank, which is the same stack with a layer of HfO₂, less this stack's.", "check_against_measurements": "This method missed its check: for six elements, differences between mean shifts were 0.32 V off, where 0.25 was allowed and predicting no change gives 0.44. That supports a large change's direction, and not its size. The other quantities are unchecked. No measured shift was compared for Sn. No measured shift was compared for Zr.", "limits": "There is no silicon channel, gate metal or fixed charge, and the layer was put at the interface by hand. The potentials have no explicit long-range electrostatics. PET-MAD's energies favour large dipoles more than r²SCAN's do, so it probably exaggerates differences between layers. The slab's free faces can set its gap. The melt's height is fixed by an assumed volume for each oxide, which the added thickness mostly repeats.", "note": "This is one small glass. Its step scatters from glass to glass by 0.6 to 1.2 V, depending on the layer, so only the mean of many is a prediction. A state's shares are as the DFT code divides it among the atoms, and another division would give other shares.", "zero_of_the_shifts": "The blank only adds HfO₂ to HfO₂, which should shift nothing, yet its vacuum step lies 0.26 ± 0.05 V from that of the stack with no layer, for an unknown cause. So the zero of these shifts is unsure by about that much, and those from the blank were mostly more negative than the measured ones. This layer's mean shift is negative from the blank and positive from the stack with no layer, so the calculation doesn't show which way it moves a threshold.", "threshold_shift_of_all_cells_V": {"mean": -0.092, "standard_error": 0.066, "cells": 121, "mean_from_the_stack_with_no_layer": 0.193}, "r2SCAN": {"vacuum_step_hafnia_less_silica_eV": -0.881, "slab_gap_eV": 2.689, "highest_filled_state_shares": {"Si": 0.0, "O": 0.95, "Hf": 0.05, "Sn": 0.0, "Zr": 0.0}, "lowest_empty_state_shares": {"Si": 0.02, "O": 0.54, "Hf": 0.03, "Sn": 0.32, "Zr": 0.1}, "threshold_shift_V": -0.647, "largest_force_left_eV_per_angstrom": 0.084, "dopants": {"Sn": {"effective_coordination_number": 4.89, "oxygen_bond_angstrom": 2.053, "share_of_its_oxygens_on_Si": 0.44, "share_of_its_oxygens_on_Hf": 0.33}, "Zr": {"effective_coordination_number": 5.46, "oxygen_bond_angstrom": 2.094, "share_of_its_oxygens_on_Si": 0.24, "share_of_its_oxygens_on_Hf": 0.47}}, "Si_O_Si_bridges": 42, "oxygens_on_one_Si": 12, "O_O_bonds": 0}, "structure_from_the_learned_potentials": {"cell_angstrom": [10.5, 10.5, 29.0], "elements": "Si O O O O O O O O O Si O Si O O Si Si Si O O O O Si O O O O O Si O O Si O O O Si Si O O O O O O O O Si O Si O O Si Si Si O Si Si Si Si O O Si O O Si O O O Si O O Si O O O Hf Hf Hf O O Hf Hf O O O O Hf O O O Hf O O Hf O O O Hf O O Hf Hf Hf O Hf O O O O Hf O Hf O O O Hf Hf O O O O Hf O Hf O Hf O O O O Hf O O O O O O O Hf O O O O Hf Hf O O O O O O Sn Zr O O Zr Zr O Zr O O O O O O Sn Sn Sn O", "tags": "101111111000101100001001001001001111110001001000101111111000110011000111211211111111222211121212121221211221222221112122212122121222112111211222111111111111111111111111", "positions_angstrom": [[6.622, 4.227, 11.424], [1.604, 3.578, 8.507], [9.03, 1.739, 9.273], [10.366, 3.625, 10.447], [9.529, 6.461, 12.257], [8.149, 9.814, 9.838], [9.57, 1.202, 14.831], [5.66, 4.607, 10.158], [5.617, 9.409, 10.394], [5.848, 6.997, 8.87], [1.526, 3.075, 6.974], [8.261, 9.441, 5.243], [9.234, 2.525, 10.646], [1.726, 1.472, 6.909], [1.137, 7.144, 14.548], [2.57, 6.536, 13.951], [8.939, 3.014, 5.889], [4.393, 4.19, 6.916], [9.164, 0.213, 7.366], [5.529, 4.785, 5.858], [2.426, 2.897, 10.966], [5.599, 0.946, 6.072], [9.341, 0.075, 5.748], [10.422, 9.619, 12.675], [7.541, 5.536, 7.427], [2.897, 3.779, 6.31], [4.21, 1.073, 10.562], [0.413, 10.182, 5.486], [8.28, 0.438, 8.686], [2.481, 6.916, 12.391], [4.138, 5.215, 8.149], [7.196, 8.347, 5.875], [1.704, 5.275, 10.534], [7.52, 8.253, 11.818], [0.455, 10.145, 10.053], [0.363, 0.196, 11.582], [1.538, 9.167, 9.342], [7.101, 5.681, 11.958], [1.435, 9.415, 7.726], [3.192, 10.084, 5.838], [8.231, 4.339, 5.186], [9.84, 1.449, 11.703], [5.116, 2.912, 7.612], [6.744, 0.899, 8.401], [8.284, 6.741, 9.757], [7.1, 5.345, 5.868], [7.702, 2.66, 6.913], [7.386, 6.855, 8.371], [2.996, 9.462, 9.953], [7.171, 6.848, 5.187], [1.41, 3.798, 10.086], [4.886, 5.831, 9.425], [3.089, 1.607, 11.643], [7.881, 3.294, 11.02], [4.399, 10.178, 9.692], [8.171, 6.791, 11.422], [7.078, 9.623, 11.061], [1.708, 10.411, 6.47], [7.702, 8.119, 7.405], [9.097, 1.572, 5.097], [10.001, 2.822, 15.224], [3.793, 1.792, 13.13], [4.488, 10.1, 8.067], [6.295, 1.896, 7.21], [1.35, 7.663, 9.919], [1.882, 0.602, 12.015], [5.653, 8.899, 5.893], [4.717, 10.113, 6.458], [10.487, 3.394, 6.4], [6.658, 8.336, 17.985], [2.33, 6.693, 10.794], [3.865, 6.67, 10.32], [4.6, 6.033, 23.902], [9.832, 9.314, 16.635], [2.503, 4.056, 16.243], [6.039, 9.536, 22.376], [10.176, 2.594, 18.585], [3.758, 2.321, 16.073], [7.249, 9.722, 15.725], [7.561, 0.809, 19.757], [2.531, 7.681, 19.81], [1.08, 2.808, 15.563], [3.557, 2.596, 19.99], [6.651, 1.994, 15.008], [2.159, 6.035, 23.851], [0.789, 2.535, 22.371], [9.851, 9.535, 23.902], [4.924, 0.786, 22.085], [3.768, 7.87, 18.061], [4.914, 2.552, 18.406], [8.774, 9.613, 20.005], [10.173, 7.785, 22.088], [4.924, 9.567, 18.464], [4.925, 7.784, 22.089], [6.777, 6.062, 20.149], [10.175, 4.286, 22.086], [10.271, 9.63, 18.636], [2.159, 2.535, 23.844], [2.76, 5.02, 14.451], [8.705, 4.283, 23.479], [6.042, 2.535, 22.381], [7.494, 4.191, 19.675], [9.851, 6.034, 23.902], [7.534, 7.908, 19.758], [4.297, 9.556, 16.341], [4.924, 4.284, 22.088], [2.2, 0.782, 21.889], [3.675, 4.105, 17.937], [0.79, 6.036, 22.376], [2.159, 9.538, 23.849], [3.452, 4.282, 23.477], [7.41, 2.538, 23.858], [7.452, 4.28, 21.895], [9.681, 4.106, 14.258], [2.504, 4.335, 19.722], [0.119, 5.992, 18.063], [7.452, 0.79, 21.896], [1.012, 2.599, 20.228], [7.451, 7.784, 21.894], [4.6, 9.534, 23.9], [3.453, 0.783, 23.474], [0.979, 6.072, 20.006], [6.039, 6.034, 22.378], [6.714, 7.137, 15.411], [3.454, 7.783, 23.478], [7.409, 9.538, 23.849], [6.221, 9.585, 20.186], [2.202, 4.286, 21.89], [3.564, 9.476, 20.006], [8.704, 7.784, 23.478], [9.853, 2.533, 23.9], [10.173, 0.784, 22.084], [8.892, 0.771, 18.087], [9.118, 7.495, 18.523], [4.6, 2.532, 23.903], [6.492, 3.748, 18.075], [1.046, 9.539, 20.268], [2.408, 0.803, 19.802], [7.41, 6.036, 23.851], [1.872, 9.911, 15.264], [3.806, 0.758, 18.307], [2.202, 7.784, 21.894], [0.789, 9.535, 22.374], [8.705, 0.784, 23.479], [9.542, 6.2, 16.277], [6.339, 0.866, 17.986], [5.005, 10.312, 13.946], [3.691, 7.484, 14.746], [0.921, 0.837, 18.372], [8.743, 2.455, 19.985], [3.466, 0.664, 15.072], [8.247, 7.897, 16.5], [9.274, 4.634, 18.82], [5.821, 3.382, 12.52], [10.342, 9.719, 14.646], [5.586, 8.643, 15.032], [3.527, 5.995, 20.068], [2.518, 7.999, 16.51], [7.049, 0.401, 12.055], [9.136, 2.827, 16.638], [1.938, 6.058, 16.847], [6.192, 2.43, 20.221], [1.173, 8.079, 18.134], [1.113, 4.044, 18.016], [7.778, 1.114, 16.361], [5.938, 1.551, 13.227], [9.823, 6.164, 14.224], [9.117, 8.085, 14.534]]}, "structure_after_r2SCAN": {"cell_angstrom": [10.5, 10.5, 29.0], "elements": "Si O O O O O O O O O Si O Si O O Si Si Si O O O O Si O O O O O Si O O Si O O O Si Si O O O O O O O O Si O Si O O Si Si Si O Si Si Si Si O O Si O O Si O O O Si O O Si O O O Hf Hf Hf O O Hf Hf O O O O Hf O O O Hf O O Hf O O O Hf O O Hf Hf Hf O Hf O O O O Hf O Hf O O O Hf Hf O O O O Hf O Hf O Hf O O O O Hf O O O O O O O Hf O O O O Hf Hf O O O O O O Sn Zr O O Zr Zr O Zr O O O O O O Sn Sn Sn O", "tags": "101111111000101100001001001001001111110001001000101111111000110011000111211211111111222211121212121221211221222221112122212122121222112111211222111111111111111111111111", "positions_angstrom": [[6.557, 4.212, 11.394], [1.604, 3.578, 8.507], [9.031, 1.753, 9.238], [10.22, 3.79, 10.323], [9.506, 6.497, 12.13], [8.128, 9.832, 9.852], [9.161, 1.25, 14.6], [5.593, 4.643, 10.158], [5.562, 9.435, 10.381], [5.848, 6.997, 8.87], [1.526, 3.075, 6.974], [8.261, 9.441, 5.243], [9.185, 2.6, 10.577], [1.726, 1.472, 6.909], [0.831, 7.225, 14.383], [2.266, 6.601, 13.825], [8.939, 3.014, 5.889], [4.393, 4.19, 6.916], [9.164, 0.213, 7.366], [5.529, 4.785, 5.858], [2.139, 2.765, 10.914], [5.599, 0.946, 6.072], [9.341, 0.075, 5.748], [10.134, 9.648, 12.504], [7.541, 5.536, 7.427], [2.897, 3.779, 6.31], [4.104, 1.067, 10.594], [0.413, 10.182, 5.486], [8.28, 0.438, 8.686], [2.331, 7.061, 12.292], [4.138, 5.215, 8.149], [7.196, 8.347, 5.875], [1.758, 5.241, 10.548], [7.411, 8.21, 11.736], [0.417, 10.189, 9.986], [0.26, 0.22, 11.514], [1.487, 9.17, 9.322], [7.103, 5.64, 11.932], [1.435, 9.415, 7.726], [3.192, 10.084, 5.838], [8.231, 4.339, 5.186], [9.876, 1.577, 11.635], [5.116, 2.912, 7.612], [6.744, 0.899, 8.401], [8.294, 6.723, 9.716], [7.1, 5.345, 5.868], [7.702, 2.66, 6.913], [7.386, 6.855, 8.371], [2.942, 9.446, 9.945], [7.171, 6.848, 5.187], [1.295, 3.825, 10.053], [4.849, 5.866, 9.418], [2.908, 1.57, 11.621], [7.782, 3.26, 10.948], [4.337, 10.181, 9.689], [8.117, 6.786, 11.356], [7.026, 9.62, 11.046], [1.708, 10.411, 6.47], [7.702, 8.119, 7.405], [9.097, 1.572, 5.097], [9.637, 2.841, 15.01], [3.56, 1.928, 13.085], [4.488, 10.1, 8.067], [6.295, 1.896, 7.21], [1.272, 7.644, 9.818], [1.786, 0.481, 12.046], [5.653, 8.899, 5.893], [4.717, 10.113, 6.458], [10.487, 3.394, 6.4], [6.197, 8.419, 17.719], [2.268, 6.72, 10.718], [3.812, 6.733, 10.268], [4.087, 6.121, 23.656], [9.414, 9.386, 16.427], [2.077, 4.117, 16.065], [5.526, 9.624, 22.129], [9.713, 2.679, 18.374], [3.372, 2.39, 15.948], [6.882, 9.777, 15.492], [7.079, 0.892, 19.539], [2.068, 7.77, 19.592], [0.717, 2.805, 15.351], [3.083, 2.679, 19.74], [6.184, 1.998, 14.899], [1.646, 6.123, 23.605], [0.276, 2.623, 22.124], [9.338, 9.623, 23.656], [4.411, 0.874, 21.838], [3.32, 7.967, 17.852], [4.448, 2.633, 18.134], [8.287, 9.685, 19.775], [9.66, 7.873, 21.841], [4.461, 9.657, 18.256], [4.412, 7.872, 21.842], [6.3, 6.141, 19.885], [9.662, 4.374, 21.84], [9.805, 9.705, 18.43], [1.646, 2.624, 23.597], [2.375, 5.065, 14.271], [8.192, 4.372, 23.233], [5.529, 2.623, 22.134], [7.019, 4.268, 19.428], [9.338, 6.123, 23.656], [7.051, 7.984, 19.503], [3.893, 9.681, 16.14], [4.412, 4.372, 21.842], [1.687, 0.871, 21.642], [3.249, 4.224, 17.728], [0.277, 6.124, 22.13], [1.646, 9.627, 23.602], [2.939, 4.371, 23.23], [6.897, 2.626, 23.612], [6.94, 4.369, 21.649], [9.364, 4.154, 14.068], [2.047, 4.419, 19.503], [-0.321, 6.058, 17.868], [6.939, 0.878, 21.649], [0.534, 2.69, 19.994], [6.938, 7.873, 21.648], [4.087, 9.622, 23.653], [2.94, 0.871, 23.228], [0.511, 6.153, 19.79], [5.526, 6.122, 22.132], [6.341, 7.191, 15.16], [2.941, 7.871, 23.231], [6.896, 9.626, 23.602], [5.74, 9.66, 19.947], [1.689, 4.375, 21.643], [3.089, 9.564, 19.799], [8.191, 7.872, 23.232], [9.34, 2.622, 23.653], [9.66, 0.872, 21.838], [8.444, 0.843, 17.886], [8.656, 7.553, 18.301], [4.087, 2.62, 23.656], [6.06, 3.799, 17.814], [0.568, 9.616, 20.033], [1.941, 0.891, 19.57], [6.897, 6.124, 23.604], [1.483, 9.992, 15.09], [3.344, 0.83, 18.092], [1.689, 7.873, 21.647], [0.276, 9.623, 22.128], [8.192, 0.872, 23.232], [9.132, 6.234, 16.078], [5.89, 0.92, 17.755], [4.624, 10.298, 13.693], [3.352, 7.51, 14.681], [0.457, 0.912, 18.151], [8.263, 2.532, 19.758], [3.117, 0.736, 14.907], [7.837, 7.942, 16.269], [8.816, 4.699, 18.596], [5.713, 3.349, 12.433], [9.955, 9.782, 14.467], [5.195, 8.697, 14.872], [3.059, 6.087, 19.847], [2.069, 8.086, 16.319], [6.975, 0.37, 12.077], [8.75, 2.868, 16.407], [1.495, 6.125, 16.662], [5.704, 2.515, 19.97], [0.716, 8.153, 17.919], [0.67, 4.108, 17.786], [7.376, 1.156, 16.176], [5.682, 1.504, 13.079], [9.55, 6.199, 14.091], [8.79, 8.11, 14.341]]}, "run_times": ["melt and quench of 2 cells with the learned potential PET-MAD, 64 runs (168 atoms): 2,034 to 7,077 s each on 4 vCPUs (AMD EPYC, Intel Xeon).", "r²SCAN relaxation, 127 runs (168 atoms): 129 to 1,223 s each on 16 vCPUs (AMD EPYC, Intel Xeon).", "HSE06 single point, 4 runs (168 atoms): 592 to 696 s each on 16 vCPUs (AMD EPYC, Intel Xeon)."]}